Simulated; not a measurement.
{"formula": "Zr2FeGe2", "space_group": "P4/mbm", "property": "magnetocrystalline anisotropy and orbital moments", "method": {"name": "r²SCAN with spin–orbit coupling, in the projected form, by second variation, summed by tetrahedra, without the spins' canting", "program": "dft", "known_error": "On 20 ferromagnetic metals in our tests, given their measured structures and orders, it had the measured easy direction for 16 and the anisotropy constant within a factor of two for 10, but another order can reverse its sign. r²SCAN has no unique form for spins that can tilt. On 60 random magnets with small cells, in the DFT code but with smearing, older PAW data and coarser k-meshes, the spin–orbit part in its multicollinear form, which we trust less, differed from the projected form's by a median of 21%, and had the other sign for 6."}, "notes": ["The anisotropy is for 0 K, and includes the dipolar energy. We haven't tested the orbital moments against measurements.", "The remaining notes are on the crystal's structure and ground state.", "r²SCAN puts the magnetic metals Cr, Fe and Co too low in energy beside many of their compounds, so one that has been made can seem unstable, most of all where that element is among its competing phases.", "r²SCAN can give a metal moments that are too large, or that the real one lacks, and can choose the wrong order."], "structure": {"cell": {"a": 6.64, "c": 3.953}, "sites": [["Zr", "4g", 0.1746, 0.6746, 0], ["Fe", "2b", 0, 0, 0.5], ["Ge", "4h", 0.3675, 0.8675, 0.5]], "relaxed_in": "r²SCAN", "starting_structure": "a calculated one from the Alexandria database"}, "values": {"anisotropy_constant_MJ_per_m3": -0.86, "anisotropy_energy_meV_per_magnetic_atom": -0.47, "easy_plane_at_right_angles_to": "c", "direction_is_clear_of_the_k_point_error": true, "orbital_moments_μB": {"spins along c": {"Fe": 0.065}, "spins along a": {"Fe": 0.075}}}, "ground_state": {"method": "r²SCAN", "program": "dft", "energy_above_hull_meV_per_atom": 70, "magnetic_order": "antiferromagnetic"}, "notes_on_the_results": {"notes": ["In the calculated order, spins are parallel out to 3.95 Å, and opposed in all of the Fe–Fe pairs at 4.70 Å and in all at 6.14 Å. The real crystal's pattern can be another.", "Spin–orbit coupling is added to the collinear state by second variation. In r²SCAN the spin moments within atomic spheres are Fe ±2.74 μB.", "The spins lie in the plane at right angles to c. Along c they cost 0.47 meV per magnetic atom more, so K = −0.86 MJ/m³, to within about 0.02 from the k-points and how they are summed.", "In meV per magnetic atom, the energy along a less that along c is made of −0.47 from spin–orbit coupling in second variation with smearing, −0.02 from removing the smearing and +0.02 from the dipolar fields between the atoms (without a sample's shape). Half the change in each element's spin–orbit energy is Zr −0.15, Fe −0.36, Ge +0.05. That splits what two elements cause together equally between them, and would add up to the first part if second order were exact.", "Orbital moments are means over a site's atoms, projected on orthogonalised (Löwdin) atomic orbitals, in second variation, and positive where parallel to the atom's spin.", "The dipolar part is summed over the spin density of the run without spin–orbit coupling. It leaves out each atom's field on itself, taking an atom to be all the points that lie nearest to it.", "In its projected form, r²SCAN sees the spin density only along the direction that is being tested, so a tilt of the spins away from that direction has no exchange field. Symmetry lets the spins cant when they lie along some of these directions. The projected form leaves out the energy of that canting, which can exceed the whole anisotropy, and reverse its sign.", "The finest k-mesh has 2,000 points. The directions' energies are summed on it by tetrahedra, which have no smearing but converge more slowly with the k-mesh. The density, the spin and orbital moments and the elements' shares have a Gaussian smearing of 0.1 eV. The PAW data and the cutoff, of 561 eV, are the defaults of the DFT code.", "The remaining notes are on the crystal's structure and ground state.", "Another structure of this formula, one from Alexandria in space group C2/m, lies 33 meV per atom below the crystal."]}, "run_times": {"this_property": ["r²SCAN single point (10 atoms, 250 k-points, spin-polarised): 26 s on 4 vCPUs (Intel Xeon).", "NumPy and SciPy, dipolar sum over the spin density: 7 s on 4 vCPUs (Intel Xeon).", "r²SCAN single point with force-theorem magnetic anisotropy, continued from the converged state (10 atoms, 250 k-points, 2,000-point k-mesh for the non-self-consistent bands, spin-polarised): 4.8 min on 4 vCPUs (Intel Xeon).", "Together these used 21 vCPU-minutes."]}}